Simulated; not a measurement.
{"film": "amorphous Ga–Zn oxide (Ga:Zn = 1:5)", "defect": "an oxygen vacancy", "method": "Plane-wave PAW DFT in VASP 6.6.1, with the potentials In_d, Ga_d_GW, Zn, O and H, at 450 eV, in a periodic amorphous cell of about 72 metal atoms, made self-consistent at the one k-point (¼, ¼, ¼). Each run begins with a rough one in PBEsol, which in a charged cell gives a BRMIX warning, as it starts from neutral atoms. Every run is a single point at a structure that r²SCAN relaxed in our DFT code, in a cell that a learned potential had quenched. A defect's structure is a minimum from a search about one site. It needn't be the lowest there, nor its charge the stable one. The cell has one defect for about 100 O, and a uniform background cancels any charge. Its O are matched to the perfect film's by the least movement, which also names any vacant site, and a distance from the defect is from the nearest of that site and its H. r²SCAN and LAK are meta-GGAs, and HSE06 is a screened hybrid. A shift is a core electron's binding energy, as XPS sees it, less its element's mean in the perfect cell. An initial-state shift has no hole, and is that of the depth of r²SCAN's 1s level, for the metals too. A shift with the hole comes from the cost in total energy of taking an electron from one atom's O 1s, In 3d, Ga 2p or Zn 2p shell and out of the cell, while the valence electrons relax, without spin, and the atoms and the other core electrons are held. That cost less the 1s level's depth is set against its mean over eight O, or two atoms of that metal, drawn at random from the perfect cell, and the difference is added to the initial-state shift. A defect's cell is aligned with the perfect one on the levels of the half of the atoms that lie furthest from the defect. The atoms described are any hydroxyl's O, the nearest metal to any H on metal and, where electrons are trapped, the nearby metal or pair of metals whose spheres gain most s electrons in r²SCAN. Beside an H, those must also match the metals that hold the electrons in our DFT code. If that leaves no O or no metal, the most changed one is added, which is that within 4 Å whose 1s level the defect moves most, up or down. In, Ga and Zn count as bonded to O within 2.65, 2.35 and 2.5 Å, and to H within 2.45, 2.2 and 2.25, and H to O within 1.3.", "film's_making": "The film is modelled by 7 cubic, periodic and stoichiometric cells of 150 atoms, with no surface and no hydrogen of their own. A learned potential cooled each from a melt, at 30 K/ps from 1,900 to 700 K, at no pressure. Most compositions were cooled more slowly, but those like this one then tend to crystallise. 1 more of this film's cells was dropped for beginning to crystallise. r²SCAN relaxed the cells to zero pressure, though a cube keeps a shear stress of about 1 GPa, and aged them: it put a vacancy (neutral, and +2) or a proton at each O, or a hydride beside each metal atom, relaxed, undid that and relaxed again, and kept any form that was over 0.04 eV lower with no O–O or metal–metal bond. A wider search can still find lower ones. A sputtered or ALD film isn't made so, and its structure may differ.", "known_errors": "An initial-state shift can have the wrong sign beside a defect: in our first 450 or so defects, r²SCAN's hole added 0.4 to 1.0 eV at a hydroxyl, and took 0.3 to 1.0 eV from a metal with trapped electrons, 0.2 ± 0.1 from a hydride's metal and 0.1 ± 0.2 from an O beside a vacancy. Beside a charged defect that was alone, with no free carriers, the shifts would be roughly 0.2 eV higher for each positive charge and lower for each negative one, which can be 100% of them, and that isn't added. The few drawn atoms leave the zero of the shifts with a hole unsure by about 0.04 eV, or 8% of a shift of 0.5 eV. In five defects' cells, a cutoff of 600 eV or four k-points moved r²SCAN's shifts by at most 0.01 eV, or 2% of their mean size. Between gases, such shifts were within about 5% of those of PySCF with all electrons, though each metal had only two or three gases. No larger cell was tried, and no second code has repeated a film.", "lab_check": "Against hydroxyls' measured O 1s shifts in eight crystalline hydroxides and oxyhydroxides, r²SCAN's were 14% (0.16 eV) off on average, mostly too small, which passes our bar of 25%. LAK's and HSE06's were 12% off. In amorphous InGaZnO₄, ZnGa₂O₄ and ZnAl₂O₄, seven separations of O 1s from a metal's line, less the same in that metal's own oxide, were 92% (0.23 eV) off in r²SCAN, which misses that bar, though the sources themselves scatter by 0.1 to 0.3 eV. The shifts of metal–metal bonds in GaSe and InSe had the right sign and were 33% too small, but are too few for a test. No shift at a vacancy or a hydride was checked.", "series": "XPS shifts: oxygen vacancies in amorphous Ga–Zn oxide (Ga:Zn = 1:5)", "cell": {"name": "cell 4, site 141", "atoms_with_no_defect": "Ga12 Zn60 O78", "side_Å": 12.46, "film's_density_g/cm³": 5.27}, "charge": "0", "metals_about_the_vacant_site_in_the_perfect_film": "GaZn2", "atoms_within_4_Å_of_the_defect_or_described_below,_by_their_numbers_in_this_cell,_xyz_in_Å": "the vacant site: 0.00 0.00 0.00; Zn 67: -0.91 -1.26 0.20; Ga 3: -1.10 1.01 -0.70; Zn 60: 1.02 0.16 1.28; O 139: 2.16 1.24 0.06; O 86: -0.93 -2.22 -1.47; O 146: 0.39 -1.40 2.47; O 122: -1.84 2.14 0.59; O 90: -2.65 -1.01 0.90; O 89: -0.29 2.26 -1.95; O 140: -2.22 0.33 -2.01; Zn 68: 1.23 2.85 -0.57; Zn 47: 0.49 -1.87 -2.84; O 147: 1.03 -0.10 -3.39; Zn 12: -3.08 0.81 1.62; O 145: 2.23 0.83 2.82; Zn 56: -0.81 -0.44 3.68; Ga 11: -0.09 1.31 -3.56; Zn 51: -2.21 -1.43 -2.88", "atoms": [{"line": "O 1s of atom 139", "is": "the most changed O within 4 Å", "neighbours_(and_how_many_O_each_metal_has)": "Zn at 1.96 Å (4 O), Zn at 1.99 Å (3 O), Zn at 2.06 Å (4 O), Zn at 2.10 Å (5 O)", "from_the_defect_Å": 2.49, "in_the_perfect_film": "Zn at 1.93 Å (4 O), Zn at 2.01 Å (5 O), Zn at 2.04 Å (4 O), Zn at 2.08 Å (4 O)", "moved_from_there_Å": 0.34, "initial-state_shift_in_r²SCAN_eV": -0.12, "of_which_the_change_from_the_perfect_film_eV": 0.34, "shift_with_the_hole_eV": {"r²SCAN": -0.4, "LAK": -0.43, "HSE06": -0.42}}, {"line": "Zn 2p of atom 67", "is": "a metal with a share of the trapped electrons", "neighbours": "O at 1.89 and 1.93 Å; nearest metal Ga at 2.45 Å", "from_the_defect_Å": 1.57, "in_the_perfect_film": "O at 1.90, 1.92, 1.98 and 2.34 Å; nearest metal Ga at 2.99 Å", "moved_from_there_Å": 0.45, "s_electrons_gained_in_r²SCAN": 0.1, "initial-state_shift_in_r²SCAN_eV": 0.99, "of_which_the_change_from_the_perfect_film_eV": 1.02, "shift_with_the_hole_eV": {"r²SCAN": 0.39, "LAK": 0.33, "HSE06": 0.36}}, {"line": "Ga 2p of atom 3", "is": "a metal with a share of the trapped electrons", "neighbours": "O at 1.85, 1.86 and 1.95 Å; nearest metal Zn at 2.45 Å", "from_the_defect_Å": 1.65, "in_the_perfect_film": "O at 1.81, 1.81, 1.85 and 1.94 Å; nearest metal Zn at 2.99 Å", "moved_from_there_Å": 0.15, "s_electrons_gained_in_r²SCAN": 0.08, "initial-state_shift_in_r²SCAN_eV": 0.49, "of_which_the_change_from_the_perfect_film_eV": 0.48, "shift_with_the_hole_eV": {"r²SCAN": -0.13, "LAK": -0.13, "HSE06": -0.17}}], "other_atoms_within_4_Å": {"columns": "the atom (and its neighbours), its distance from the defect in Å, its initial-state shift in r²SCAN, and the change in that from the perfect film, in eV", "rows": ["Zn 60 (3 O, was 4 O) 1.65 1.04 0.59", "O 86 (Zn4) 2.82 -0.05 0.19", "O 146 (GaZn2, was GaZn3) 2.87 0.30 0.05", "O 122 (Ga2Zn2) 2.88 0.06 0.02", "O 90 (GaZn2) 2.98 -0.40 0.06", "O 89 (Ga2Zn2) 3.00 0.90 -0.01", "O 140 (GaZn2) 3.01 -0.41 0.01", "Zn 68 (4 O) 3.15 0.23 0.08", "Zn 47 (4 O) 3.43 -0.26 0.01", "O 147 (GaZn2) 3.54 -0.32 -0.10", "Zn 12 (5 O, was 4 O) 3.57 -0.37 0.04", "O 145 (Zn4) 3.69 0.26 -0.08", "Zn 56 (4 O) 3.79 -0.04 0.05", "Ga 11 (4 O) 3.80 0.09 -0.01", "Zn 51 (4 O) 3.90 -0.22 0.09"]}, "initial-state_shifts_in_r²SCAN_of_the_cell's_77_O": {"mean_change_from_the_perfect_film_of_the_9_within_4_Å_eV": 0.05, "greatest_eV": {"here": 0.9, "at_the_same_sites_in_the_perfect_film": 0.91}, "number_over_+0.8_eV": {"here": 1, "at_the_same_sites_in_the_perfect_film": 1}}, "mean_seconds_for_one_hole_on_16_vCPUs,_with_the_last_two_starting_from_r²SCAN's_orbitals": {"the start in PBEsol": 306, "r²SCAN": 400, "LAK": 452, "HSE06": 2724}, "run_times": ["r²SCAN ground state, with core levels and field gradients, in VASP, 2 runs (149 to 150 atoms): 480 to 489 s each on 16 vCPUs (AMD EPYC).", "single points with a core hole in r²SCAN, then LAK, then HSE06, in VASP, 3 runs (149 atoms): 2,811 to 4,498 s each on 16 vCPUs (AMD EPYC, Intel Xeon).", "LAK ground state, with core levels and field gradients, in VASP (149 atoms): 476 s on 16 vCPUs (AMD EPYC).", "HSE06 ground state, with core levels and field gradients, in VASP (149 atoms): 1,623 s on 16 vCPUs (Intel Xeon)."]}